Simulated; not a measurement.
{"formula": "AuSnAsTe3", "space_group": "P2_1/m", "property": "effective masses", "method": {"name": "r²SCAN+rVV10 without spin–orbit coupling or phonons, as the bare bands' conductivity masses, averaged over each edge's carriers at 300 K", "program": "The DFT code and BoltzTraP2 26.3.1", "known_error": "In our tests against HSE06 with spin–orbit coupling, r²SCAN's mean masses were 8% off for the electrons of 12 semiconductors and 13% off for the holes of nine, which were mostly too light."}, "notes": ["A carrier's mass is the harmonic mean over directions.", "The distance to the next band is the least at one k-point, among the states within 0.1 eV of the edge.", "Spin–orbit coupling on its heavy atoms can change the masses markedly.", "Coordinates of k are in the reciprocal axes of the conventional cell.", "The remaining notes are on the crystal's structure and ground state.", "Without spin–orbit coupling, a narrow gap in r²SCAN+rVV10 of a compound of Sb, Te, Hg or Tl can be too wide as well as too narrow."], "structure": {"cell": {"a": 8.298, "b": 4.202, "c": 9.796, "beta": 101.61}, "sites": [["Au", "2e", 0.0708, 0.25, 0.0912], ["Sn", "2e", 0.186, 0.25, 0.8017], ["As", "2e", 0.6679, 0.25, 0.6234], ["Te", "2e", 0.0972, 0.25, 0.3713], ["Te", "2e", 0.5768, 0.25, 0.3478], ["Te", "2e", 0.71, 0.25, 0.9663]], "relaxed_in": "r²SCAN+rVV10", "starting_structure": "a calculated one from the Alexandria database"}, "values": {"electron_mass_mₑ": 0.2, "electron_masses_by_direction_mₑ": {"at 2° from a": 0.15, "along b": 0.18, "at 2° from the normal to the ab plane": 0.35}, "electron_density_of_states_mass_mₑ": 0.57, "effective_density_of_conduction_states_at_300_K_per_cm3": 1.1e+19, "conduction_bottom_at": "near k = (0.29, 0.38, 0.41)", "distance_to_the_next_conduction_band_eV": 0.49, "hole_mass_mₑ": 0.3, "hole_masses_by_direction_mₑ": {"along b": 0.14, "at 12° from [101]": 0.63, "at 2° from [10−1]": 1.1}, "hole_density_of_states_mass_mₑ": 1.4, "effective_density_of_valence_states_at_300_K_per_cm3": 4.2e+19, "valence_top_at": "near k = (0.11, 0.06, −0.15)", "distance_to_the_next_valence_band_eV": 0.13}, "ground_state": {"method": "r²SCAN+rVV10", "program": "dft", "energy_above_hull_meV_per_atom": 97, "magnetic_order": "none"}, "notes_on_the_results": {"notes": ["The interpolation failed our checks on a uniform k-mesh of 150 points, so these masses are from one of 420, with any finer points near the band edges."]}, "run_times": {"this_property": ["r²SCAN+rVV10 single point with band energies, 12 runs (12 atoms, 72 k-points): from 16 s (bands at 48 k-points) to 88 s (bands at 734 k-points) on 16 vCPUs, summing to 8.8 min.", "r²SCAN+rVV10 single point with band energies, 2 runs (12 atoms, 72 k-points, bands at 2 k-points): 26 to 28 s each on 4 vCPUs (Intel Xeon).", "BoltzTraP2, band interpolation and Boltzmann transport (12 atoms, 5 bands, 778 irreducible k-points): 35 s on 4 vCPUs (AMD EPYC).", "BoltzTraP2, band interpolation and Boltzmann transport (12 atoms, 5 bands, 2,301 irreducible k-points): 2.3 min on 32 vCPUs (AMD EPYC).", "Together these used 3.7 vCPU-hours."]}}